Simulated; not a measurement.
{"formula": "HfZr3Si2", "space_group": "Fmm2", "property": "optical response and colour of a metal", "method": {"name": "r²SCAN", "program": "dft", "known_error": "In our tests on 21 metals, its reflectance near 633 nm missed the measured one by 4 percentage points in the median, but by 19 to 28 in copper, TiN and AuAl₂, and in an earlier test by 38 in VN."}, "notes": ["The spectrum is that of independent particles, without local fields or spin–orbit coupling. The free electrons' damping isn't calculated, but taken as 0.1 eV. The transitions between bands are smeared by 0.1 eV, and their lifetimes, which would smooth peaks and dips, are left out.", "A reflectance is a flat surface's at normal incidence, and the colour is that of its mirror reflection in daylight. They and ε are means over polarisations. The film is free-standing and has that mean ε, and the sunlight is AM1.5G. The sphere is far smaller than the wavelength, and a value for a range is a mean over photon energy.", "The lowest plasmon is taken as the first energy at which ε₁ rises through zero with an ε₂ under 2, or under 5 if that zero is sharp. The strongest peak of energy loss can lie far higher. Over 8 eV ε₁ often grazes zero, so the plasmon can be many eV wide, and another zero could have counted. Its energy hasn't been tested against measurement."], "values": {"unscreened_plasma_energy_of_free_electrons_eV": 3.52, "least_unscreened_plasma_energy_over_polarisations_eV": 2.74, "polarisation_of_plasmon_and_onset": "along a", "lowest_plasmon_eV": 17.98, "interband_onset_eV": null, "reflectance_percent": {"450 nm": 49, "550 nm": 50, "633 nm": 52, "650 nm": 52}, "permittivity_at_633_nm": {"ε1": 3.4, "ε2": 19}, "interband_ε2": {"0.5 eV": 42, "0.75 eV": 34, "1 eV": 32, "1.25 eV": 27, "1.5 eV": 22, "2 eV": 19, "3 eV": 16, "5 eV": 8.1}, "colour_CIELAB": {"L*": 76, "a*": 2, "b*": 1, "C*": 2}, "sunlight_absorbed_by_an_opaque_piece_percent": 45, "daylight_through_a_10_nm_film_percent": 25, "width_of_hyperbolic_range_eV": 0.0, "absorption_of_a_small_sphere_in_water_um2_per_um3": {"400 to 700 nm": 14, "700 to 1350 nm": 4.9}, "mean_interband_ε2_from_800_to_2500_nm": 30}, "structure": {"cell": {"a": 5.264, "b": 9.326, "c": 9.377}, "sites": [["Hf", "4a", 0, 0, 0], ["Zr", "4a", 0, 0, 0.3156], ["Zr", "8c", 0, 0.1569, 0.6577], ["Si", "8b", 0.25, 0.25, 0.4083]], "relaxed_in": "r²SCAN", "starting_structure": "a calculated one from the Open Quantum Materials Database"}, "ground_state": {"method": "r²SCAN", "program": "dft", "energy_above_hull_meV_per_atom": 3, "magnetic_order": "none"}, "notes_on_the_results": {"notes": ["The free electrons' plasma energy is 3.52 eV (4.7 along a, 2.7 along b and 2.8 along c). The plasmon is given for light polarised along a, where the crystal conducts best. That polarisation's ε₁ first rises through zero at 2.36 eV, but with an ε₂ of 12 that is too damped to count as a plasmon. The lowest zero that is sharp, or has little loss, is the plasmon at 17.98 eV.", "Up to 8 eV, the mean ε₂ of the transitions between bands has a local peak of 11 at 6.1 eV. For light polarised along a, the ε₂ of the transitions between bands is already over 1 at 0.3 eV, the lowest energy that is looked at, so no onset is given. A clear window, in which it stays under 1 just above the plasmon, is looked for only where the plasmon lies under 5 eV.", "At 633 nm, by axis, ε is −2.5 + 15i along a, 5.4 + 21i along b and 7.2 + 22i along c.", "The absorption of a small sphere of it in water has no strong, clear peak between 0.5 and 5 eV, but rises to 47 μm² per μm³ by 5 eV. The sphere's plasmon needs ε₁ near −3.5 and a small ε₂.", "From 0.42 eV to 2.35 eV, ε₁ is negative for one polarisation and positive for another, and that is the widest of several such stretches. But to count as hyperbolic it has to be larger in size than ε₂ in both, and no such range is 0.05 eV wide. Within that stretch it comes nearest at 1.24 eV, where ε is −19 + 32i along a, 13 + 25i along b and 9.2 + 25i along c."]}, "run_times": {"this_property": ["r²SCAN single point with independent-particle optics (6 atoms, 8×8×8 k-mesh, 54 empty bands, k·p interpolation between the k-points): 11 min on 4 vCPUs (AMD EPYC)."]}}